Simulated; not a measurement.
{"formula": "C36H20N10O10Pb2", "space_group": "P-1", "property": "orbital make-up of the electronic states", "method": {"name": "r²SCAN+rVV10, with Löwdin's projections of the states", "program": "our DFT code", "known_error": "In our tests on 61 crystals, our DFT code and VASP agreed within 0.05 eV on a centre and 1 point on a share nine times in ten, but another choice of orbitals often changes a share by 10 to 60% of itself, and typically moves a centre by 0.1 eV, or by 0.3 for an early metal's d and 0.7 for a metal's p."}, "notes": ["Our DFT code projects the states on free atoms' orbitals, made orthogonal by Löwdin's method, and our own script averages over energy, so counts and shares are approximate.", "A shell's centre is the mean energy of the middle 80% of its filled states, over all its element's atoms, and its marks are the means around their 10% and 90% points. Its count includes its share of the bonds, so a formally empty shell has one too.", "What a shell has below the lowest energy that is counted, as in the 2s bands of N, O and F, is left out, so its count can be short.", "Energies are from the valence-band top, and states are counted down to −12 eV, or −17 for Pb 6s. A shell may have gaps between its marks, so its centre is a mean and needn't be a level. Weight in a distant band can pull a mark far out, and the centre too.", "The shares of the highest filled and the lowest empty state are means over any states that are degenerate with them. Those within 0.3 eV can differ, since a flatter band nearby can outweigh that state.", "The rest of the states lies in shells that aren't named, such as most elements' outer s, or in no orbital, as between the atoms.", "These states are calculated without spin–orbit coupling, which would split Pb 6p.", "The remaining notes are on the crystal's structure and ground state.", "The gap in r²SCAN+rVV10 is typically 20 to 30% too narrow, by our tests."], "values": {"filled_shells": {"Pb 6s": {"electrons_per_atom": 1.9, "centre_eV": -5.01, "lower_mark_eV": -8.1, "upper_mark_eV": -0.2}, "Pb 6p": {"electrons_per_atom": 1.0, "centre_eV": -3.05, "lower_mark_eV": -8.3, "upper_mark_eV": -0.9}, "C 2p": {"electrons_per_atom": 2.7, "centre_eV": -5.05, "lower_mark_eV": -9.7, "upper_mark_eV": -1.1}, "O 2p": {"electrons_per_atom": 4.6, "centre_eV": -3.17, "lower_mark_eV": -8.1, "upper_mark_eV": -0.6}, "N 2p": {"electrons_per_atom": 3.2, "centre_eV": -4.4, "lower_mark_eV": -9.3, "upper_mark_eV": -0.8}, "H 1s": {"electrons_per_atom": 0.7, "centre_eV": -5.82, "lower_mark_eV": -9.8, "upper_mark_eV": -3.0}}, "shares_within_0.3_eV_of_the_valence_band_top_percent": {"O 2p": 31, "N 2p": 28, "C 2p": 17, "Pb 6s": 10, "H 1s": 2, "Pb 6p": 2, "the rest": 9}, "shares_within_0.3_eV_of_the_conduction_band_bottom_percent": {"C 2p": 60, "N 2p": 33, "O 2p": 2, "Pb 6p": 1, "the rest": 4}, "shares_of_the_highest_filled_state_percent": {"O 2p": 48, "Pb 6s": 18, "N 2p": 12, "C 2p": 11, "Pb 6p": 2, "H 1s": 1, "the rest": 6}, "shares_of_the_lowest_empty_state_percent": {"C 2p": 66, "N 2p": 26, "O 2p": 3, "Pb 6p": 1, "the rest": 4}}, "structure": {"cell": {"a": 8.071, "b": 9.256, "c": 10.881, "alpha": 98.04, "beta": 92.58, "gamma": 95.99}, "sites": [["Pb", "2i", 0.2262, 0.4214, 0.4277], ["C", "2i", 0.0095, 0.8418, 0.79], ["C", "2i", 0.0108, 0.1474, 0.8803], ["C", "2i", 0.0682, 0.8675, 0.4765], ["C", "2i", 0.0951, 0.1222, 0.5675], ["C", "2i", 0.1324, 0.6265, 0.7728], ["C", "2i", 0.1373, 0.9346, 0.1849], ["C", "2i", 0.1374, 0.0847, 0.231], ["C", "2i", 0.1399, 0.724, 0.4568], ["C", "2i", 0.144, 0.3605, 0.9848], ["C", "2i", 0.1502, 0.9199, 0.8597], ["C", "2i", 0.1522, 0.0753, 0.9031], ["C", "2i", 0.1626, -0.0097, 0.5433], ["C", "2i", 0.2719, 0.6942, 0.8472], ["C", "2i", 0.2844, 0.8699, 0.2016], ["C", "2i", 0.2837, 0.8425, 0.8885], ["C", "2i", 0.2847, 0.2884, 0.0066], ["C", "2i", 0.4106, 0.1019, 0.3077], ["C", "2i", 0.4221, 0.9545, 0.2628], ["O", "2i", 0.0367, 0.611, 0.416], ["O", "2i", 0.2906, 0.717, 0.4831], ["O", "2i", 0.3297, 0.5296, 0.2427], ["O", "2i", 0.4215, 0.3626, 0.7747], ["O", "2i", 0.4638, 0.5079, 0.6357], ["N", "2i", 0.0048, 0.6978, 0.7442], ["N", "2i", 0.0084, 0.2912, 0.9218], ["N", "2i", 0.2727, 0.1653, 0.2915], ["N", "2i", 0.29, 0.1479, 0.9668], ["N", "2i", 0.4838, 0.5553, 0.277], ["H", "2i", 0.1227, 0.5109, 0.7356], ["H", "2i", 0.1435, 0.476, 0.0212], ["H", "2i", 0.1668, 0.217, 0.6225], ["H", "2i", 0.289, 0.9796, 0.5755], ["H", "2i", 0.2876, 0.7546, 0.1676], ["H", "2i", 0.3684, 0.6282, 0.8703], ["H", "2i", 0.3921, 0.8996, 0.9438], ["H", "2i", 0.3938, 0.3491, 0.0582], ["H", "2i", 0.4629, 0.0937, 0.7246], ["H", "2i", 0.5154, 0.1714, 0.359]], "relaxed_in": "r²SCAN+rVV10", "starting_structure": "a measured one from the Crystallography Open Database"}, "ground_state": {"method": "r²SCAN+rVV10", "program": "our DFT code", "energy_above_hull_meV_per_atom": 303, "magnetic_order": "none"}, "run_times": {"this_property": ["Our DFT code, r²SCAN+rVV10 single point with density of states (78 atoms, 3×3×3 k-mesh, 252-point k-mesh for the density of states): 5.1 min on 16 vCPUs (AMD EPYC)."]}}